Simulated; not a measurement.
{"formula": "Sc4AgIn3", "space_group": "P4/mmm", "property": "relaxed structure and formation energy", "method": {"name": "r²SCAN", "program": "dft", "known_error": "On alloys and other crystals with few anions or none in our tests, it missed measured formation enthalpies by 0.05 eV per atom and volumes by 1.5% on average. Its competing phases and elements may have used any of our builds. Put on one zero, their energies agreed within 0.13 meV per atom in nine of ten, but about one magnetic run in fifty ended in another state."}, "notes": ["A learned potential took the relaxation's first steps, and DFT finished it. No distortion of lower symmetry was looked for, except any that an order of spins or orbitals brings, so the crystal may be unstable against one.", "The hull is built from a list of measured and predicted phases of these elements, in the same method. Most of those were relaxed by a learned potential and then loosely by DFT, which in a few left the potential's cell as it was.", "In our tests the cohesive energies of 22 transition metals missed by 0.4 eV per atom on average, and a compound carries its elements' errors in proportion.", "The states at the Fermi level are averaged over about 0.1 eV.", "A label such as Sc1 counts that element's sites, in the structure's order.", "The formation energy is relative to hcp Sc (ferromagnetic in r²SCAN, unlike the real metal; the moments lower that metal by about 40 meV per Sc atom), fcc Ag and tetragonal In.", "Our list of phases has no other structure of this formula, so none was compared.", "r²SCAN can give a metal moments that are too large, or that the real one lacks, and can choose the wrong order."], "caution": "Some of these results are doubtful; see the notes after them.", "structure": {"cell": {"a": 3.311, "c": 15.878}, "sites": [["Sc", "2g", 0, 0, 0.1119], ["Sc", "2g", 0, 0, 0.3696], ["Ag", "1c", 0.5, 0.5, 0], ["In", "1d", 0.5, 0.5, 0.5], ["In", "2h", 0.5, 0.5, 0.239]], "relaxed_in": "r²SCAN", "before_relaxation": {"source": "a calculated one from the Alexandria database", "space_group": "P4/mmm", "cell": {"a": 3.356, "c": 15.63}, "sites": [["Sc", "2g", 0, 0, 0.1121], ["Sc", "2g", 0, 0, 0.3702], ["Ag", "1c", 0.5, 0.5, 0], ["In", "1d", 0.5, 0.5, 0.5], ["In", "2h", 0.5, 0.5, 0.2399]]}}, "values": {"formation_energy_eV_per_atom": -0.473, "energy_above_hull_meV_per_atom": 19, "cohesive_energy_eV_per_atom": 3.75, "band_gap_eV": 0.0, "states_at_fermi_level_per_eV_per_atom": 0.61, "unenhanced_sommerfeld_coefficient_mJ_per_K2_per_mol_of_atoms": 1.43, "density_g_per_cm3": 6.03, "volume_Å3_per_atom": 21.77, "magnetic_order": "antiferromagnetic", "kind_of_order_is_decided_in_this_method": false, "net_moment_μB_per_formula_unit": 0.0, "dimensions_of_bonding": 3, "is_polar": false, "nearest_neighbours_Å": {"Sc–Ag": 2.94, "Sc–In": 3.09}, "neighbours": {"Sc1": "4 Ag at 2.94 Å, 4 In at 3.09 Å and 5 Sc (4 at 3.31 and 1 at 3.55 Å)", "Sc2": "8 In at 3.13 Å and 4 Sc at 3.31 Å [cuboctahedron]", "Ag": "8 Sc at 2.94 Å and 4 Ag at 3.31 Å", "In1": "8 Sc at 3.13 Å and 4 In at 3.31 Å [cuboctahedron]", "In2": "8 Sc (4 at 3.09 and 4 at 3.13 Å) and 4 In at 3.31 Å"}, "shortest_distances_of_other_pairs_Å": {"Ag–In": 3.79}, "lowest_mixture_of_other_formulas": [{"formula": "ScIn", "space_group": "P4/mmm", "share_of_atoms": 0.625, "formation_energy_eV_per_atom": -0.556, "structure_is_from": "the Materials Project"}, {"formula": "ScAg2", "space_group": "I4/mmm", "share_of_atoms": 0.188, "formation_energy_eV_per_atom": -0.292, "structure_is_from": "the Materials Project"}, {"formula": "Sc2In", "space_group": "P6_3/mmc", "share_of_atoms": 0.188, "formation_energy_eV_per_atom": -0.477, "structure_is_from": "the Materials Project"}], "energy_above_that_mixture_meV_per_atom": 19}, "notes_on_the_results": {"notes": ["The relaxed crystal is itself among the listed phases, one from Alexandria.", "The magnetic order is undecided, since the lowest states are too close to rank with confidence."]}, "run_times": {"relaxation_and_ground_state": ["The learned potential PET-MAD, first guess at the structure, which DFT may not use (8 atoms): 16 s on 4 vCPUs (Intel Xeon).", "r²SCAN single point, 15 runs: from 10 s (8 atoms, 256 k-points, light settings) to 49 s (8 atoms, 484 k-points, spin-polarised) on 4 vCPUs (AMD EPYC), summing to 6.5 min.", "r²SCAN single point, 8 runs (16 atoms, 128 k-points, spin-polarised, light settings): 18 to 47 s each on 16 vCPUs, summing to 3.4 min.", "r²SCAN relaxation, 2 runs (8 atoms, spin-polarised): 16 s (256 k-points, 5 steps) and 18 s (484 k-points, 4 steps) on 16 vCPUs (AMD EPYC).", "r²SCAN single point, 8 runs (16 atoms, 128 k-points, spin-polarised, light settings): 35 to 67 s each on 4 vCPUs (AMD EPYC), summing to 7.3 min.", "r²SCAN single point with band energies (8 atoms, 484 k-points, bands at 141 k-points, spin-polarised): 17 s on 16 vCPUs (AMD EPYC).", "Together these used 2.1 vCPU-hours."]}}